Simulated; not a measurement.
{"formula": "BaSrPt2Ga2", "space_group": "P-3m1", "property": "plasma frequency and Fermi velocity", "method": {"name": "r²SCAN", "program": "The DFT code and BoltzTraP2 26.3.1", "known_error": "In our tests on 28 metals, its plasma frequencies missed the measured ones by 13% in the median and were mostly too high, most of all in the magnets Fe and FeSn, at 1.7 and 2.6 times the measured."}, "notes": ["BoltzTraP2 interpolated the bands from 1103 irreducible k-points. The sums over the Fermi surface are at 300 K, without spin–orbit coupling. The plasma frequency is Drude's, unscreened. All electrons are taken to have one mean free path λ, which isn't calculated. Correlations that make electrons heavier are left out."], "structure": {"cell": {"a": 4.354, "c": 9.263}, "sites": [["Ba", "1a", 0, 0, 0], ["Sr", "1b", 0, 0, 0.5], ["Pt", "2d", "1/3", "2/3", 0.2633], ["Ga", "2d", "1/3", "2/3", 0.7377]], "relaxed_in": "r²SCAN", "starting_structure": "a calculated one from the Alexandria database"}, "values": {"plasma_frequency_eV": 4.51, "rms_fermi_velocity_1e5_m_per_s": 6.19, "resistivity_times_mean_free_path_1e-16_ohm_m2": 16.8, "lowest_plasma_frequency_eV": 2.69, "highest_plasma_frequency_eV": 5.18, "resistivity_times_mean_free_path_along_best_axis_1e-16_ohm_m2": 13.4, "resistivity_times_mean_free_path_along_worst_axis_1e-16_ohm_m2": 34.5}, "ground_state": {"method": "r²SCAN", "program": "dft", "energy_above_hull_meV_per_atom": 52, "magnetic_order": "none"}, "notes_on_the_results": {"notes": ["The plasma frequency is 5.18 eV in the ab plane and 2.69 along c, with a root mean square of 4.51. On their own k-mesh, these sums have 0.51 states per eV and atom at the Fermi level.", "The resistivity times λ is 13.4 × 10⁻¹⁶ Ω m² in the ab plane and 34.5 along c, with a harmonic mean of 16.8."]}, "run_times": {"this_property": ["r²SCAN single point with band energies, 2 runs (6 atoms, 405 k-points): 14 s (bands at 60 k-points) and 17 s (bands at 165 k-points) on 4 vCPUs (AMD EPYC).", "r²SCAN single point with band energies, 5 runs (6 atoms, 405 k-points): from 8 s (bands at 320 k-points) to 14 s (bands at 1,103 k-points) on 16 vCPUs (AMD EPYC), summing to 53 s.", "BoltzTraP2, band interpolation and Boltzmann transport, 4 runs (6 atoms, 4 bands): from 7 s (60 irreducible k-points) to 14 s (1,103 irreducible k-points) on 4 vCPUs (AMD EPYC), summing to 37 s.", "Together these used 19 vCPU-minutes."]}}